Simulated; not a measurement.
{"formula": "LaPS", "space_group": "Pnma", "property": "surface energy and band edges", "of": {"face": "(1 0 0)", "termination": "P, with LaS at 0.99 Å beneath it as cut"}, "method": {"name": "r²SCAN on a slab, with HSE06 for the band edges that are marked so", "program": "dft", "known_error": "In our tests on ten faces, ionisation energies were on average 0.4 eV off in HSE06 and 0.8 in r²SCAN, and up to 1.1 and 1.7 too low (MgO), and seven faces' affinities 0.3 and 0.4 eV off on average, and up to 0.9 and 1.2; the surface energy is untested."}, "notes": ["The band edges given are the crystal's own.", "The surface stress is rough: in our test on one face of a metal, it went from 0.8 to 1.9 N/m with the mesh and the thickness.", "The cut breaks 8.2 La–P (3.28 to 3.34 Å) and 8.2 La–S (2.89 to 3.02 Å) bonds per nm², for the two new faces together.", "The slab is bare and stoichiometric. A learned potential (PET-OMat) chose its cut and starting positions, from which r²SCAN relaxed it, with its middle held. A reconstruction may have been missed."], "caution": "Some of these results are doubtful; see the notes after them.", "values": {"surface_energy_J_per_m2": 0.69, "ionisation_energy_eV": 3.98, "electron_affinity_eV": 3.5, "ionisation_energy_hse06_eV": 4.24, "electron_affinity_hse06_eV": 3.5, "work_function_eV": 3.38, "gap_at_face_eV": 0.0, "tensile_surface_stress_averaged_over_directions_N_per_m": 0.6, "outer_atoms_move_out_from_slab_middle_A": {"P": -0.1}}, "structure": {"cell": {"a": 5.737, "b": 5.636, "c": 17.342}, "sites": [["La", "4c", 0.0163, 0.25, 0.1374], ["La", "4c", 0.483, 0.25, 0.8504], ["P", "8d", 0.1879, 0.0497, 0.503], ["S", "4c", 0.0144, 0.25, 0.311], ["S", "4c", 0.4876, 0.25, 0.6801]], "relaxed_in": "r²SCAN", "starting_structure": "a calculated one from the Materials Project", "slab": {"atoms": 72, "thickness_A": 17.2, "surface_cell": {"a": 5.64, "b": 17.34, "gamma": 90.0}}}, "ground_state": {"method": "r²SCAN", "program": "dft", "energy_above_hull_meV_per_atom": 0, "magnetic_order": "none"}, "notes_on_the_results": {"notes": ["The face has states of its own at the Fermi level. Moments or a larger reconstruction could open a gap and lower the energy.", "In the slab's middle the Fermi level lies 0.1 eV above the crystal's gap. In a thick crystal, charge would pass between the face and the inside and bend the bands, so the ionisation energy and the affinity may be too high by about as much.", "HSE06 was run on a mesh that is coarse for a slab with no gap, so its band edges are less sure.", "The remaining notes are on the crystal's structure and ground state.", "Learned potentials relaxed some other structures of this formula and put them higher, and DFT didn't calculate them, so one may still be lower.", "In r²SCAN, a gap as narrow as this crystal's is often half the real one, or less."]}, "run_times": {"this_property": ["The learned potential PET-OMat, first guess at the structure, which DFT may not use (24 atoms): 21 s on 4 vCPUs (Intel Xeon).", "The learned potential PET-OMat, screening and relaxations of candidate slabs, 3 runs (at most 128 atoms): from 52 s (1 face) to 2.9 min (12 faces) on 16 vCPUs, summing to 5.5 min.", "r²SCAN relaxation in a fixed cell, 7 runs (cell with vacuum): from 27 s (24 atoms, 16 k-points, 6 steps) to 2.6 min (72 atoms, 21 k-points, 5 steps) on 16 vCPUs (AMD EPYC), summing to 8.5 min.", "r²SCAN single point, 5 runs: from 26 s (24 atoms, 9 k-points, cell with vacuum) to 53 s (24 atoms, 25 k-points, cell with vacuum) on 4 vCPUs (AMD EPYC), summing to 3.0 min.", "r²SCAN single point, 8 runs: from 15 s (24 atoms, 70 k-points) to 3.6 min (72 atoms, 40 k-points, cell with vacuum) on 16 vCPUs (AMD EPYC), summing to 8.1 min.", "r²SCAN single point with band energies, 3 runs (cell with vacuum): from 85 s (72 atoms, 10 k-points, bands at 13 k-points) to 5.4 min (72 atoms, 40 k-points, bands at 18 k-points) on 16 vCPUs (AMD EPYC), summing to 8.7 min.", "r²SCAN single point with band energies (24 atoms, 36 k-points, bands at 1 k-point): 28 s on 4 vCPUs (AMD EPYC).", "HSE06 single point with band energies (24 atoms, 18 k-points, bands at 5 k-points): 21 s on 32 vCPUs (AMD EPYC).", "HSE06 single point, 3 runs (cell with vacuum): from 6.7 min (24 atoms, 9 k-points) to 1.7 h (48 atoms, 8 k-points) on 16 vCPUs (AMD EPYC), summing to 2.1 h.", "Together these used 42 vCPU-hours.", "These runs were for 3 cuts of its faces together."]}}